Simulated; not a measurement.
{"formula": "MnFeSi2", "space_group": "P4/mmm", "property": "relaxed structure and formation energy", "method": {"name": "r²SCAN", "program": "dft", "known_error": "On magnetic metals in our tests, it missed measured formation enthalpies by 0.08 eV per atom and volumes by 2% on average. Its competing phases and elements may have used any of our builds. Put on one zero, their energies agreed within 0.13 meV per atom in nine of ten, but about one magnetic run in fifty ended in another state."}, "notes": ["A learned potential took the relaxation's first steps, and DFT finished it. No distortion of lower symmetry was looked for, except any that an order of spins or orbitals brings, so the crystal may be unstable against one.", "The hull is built from a list of measured and predicted phases of these elements, in the same method. Most of those were relaxed by a learned potential and then loosely by DFT, which in a few left the potential's cell as it was.", "In our tests the cohesive energies of 22 transition metals missed by 0.4 eV per atom on average, and a compound carries its elements' errors in proportion.", "The states at the Fermi level are averaged over about 0.1 eV.", "The formation energy is relative to antiferromagnetic δ-Mn (lower in r²SCAN than its usual form), ferromagnetic bcc Fe and diamond Si.", "r²SCAN puts the magnetic metals Cr, Fe and Co too low in energy beside many of their compounds, so one that has been made can seem unstable, most of all where that element is among its competing phases. In our tests, the formation energies of CoSb, Co₂P, Zr₂Co, HfCo₂, FeGe, FeSi and Cr₃Si lay about 0.1 to 0.2 eV per atom above measured ones, but those of Pt's alloys with Cr or Fe (CrPt₃, FePt, FePt₃ and Fe₃Pt) lay about as far below.", "r²SCAN can give a metal moments that are too large, or that the real one lacks, and can choose the wrong order."], "structure": {"cell": {"a": 3.916, "c": 2.712}, "sites": [["Mn", "1a", 0, 0, 0], ["Fe", "1c", 0.5, 0.5, 0], ["Si", "2e", 0, 0.5, 0.5]], "relaxed_in": "r²SCAN", "before_relaxation": {"source": "a calculated one from the Alexandria database", "space_group": "P4/mmm", "cell": {"a": 3.93, "c": 2.771}, "sites": [["Mn", "1a", 0, 0, 0], ["Fe", "1c", 0.5, 0.5, 0], ["Si", "2e", 0, 0.5, 0.5]]}}, "values": {"formation_energy_eV_per_atom": -0.213, "energy_above_hull_meV_per_atom": 119, "cohesive_energy_eV_per_atom": 4.52, "band_gap_eV": 0.0, "states_at_fermi_level_per_eV_per_atom": 0.45, "unenhanced_sommerfeld_coefficient_mJ_per_K2_per_mol_of_atoms": 1.06, "density_g_per_cm3": 6.66, "volume_Å3_per_atom": 10.4, "magnetic_order": "ferromagnetic", "kind_of_order_is_decided_in_this_method": true, "net_moment_μB_per_formula_unit": 0.66, "dimensions_of_bonding": 3, "is_polar": false, "nearest_neighbours_Å": {"Fe–Si": 2.38, "Mn–Si": 2.38}, "neighbours": {"Mn": "8 Si at 2.38 Å, 2 Mn at 2.71 Å and 4 Fe at 2.77 Å", "Fe": "8 Si at 2.38 Å, 2 Fe at 2.71 Å and 4 Mn at 2.77 Å", "Si": "4 Mn at 2.38 Å, 4 Fe at 2.38 Å and 6 Si (2 at 2.71 and 4 at 2.77 Å)"}, "lowest_mixture_of_other_formulas": [{"formula": "FeSi2", "space_group": "Cmce", "share_of_atoms": 0.429, "formation_energy_eV_per_atom": -0.284, "structure_is_from": "the Materials Project"}, {"formula": "Mn3Fe2Si3", "space_group": "P6_3/mcm", "share_of_atoms": 0.429, "formation_energy_eV_per_atom": -0.366, "structure_is_from": "OQMD"}, {"formula": "Mn5Si3", "space_group": "P6_3/mcm", "share_of_atoms": 0.143, "formation_energy_eV_per_atom": -0.378, "structure_is_from": "the Materials Project"}], "energy_above_that_mixture_meV_per_atom": 119}, "notes_on_the_results": {"notes": ["Another structure of this formula, one from the Materials Project in space group P2_1, lies 81 meV per atom below the crystal. That structure has a formation energy of −0.295 eV per atom and 11.4 Å³ per atom, and is listed with 8 atoms in its primitive cell. On its own mesh of k-points, that structure's gap is zero in r²SCAN."]}, "run_times": {"relaxation_and_ground_state": ["The learned potential PET-OMat, first guess at the structure, which DFT may not use (4 atoms): 10 s on 4 vCPUs (AMD EPYC).", "r²SCAN single point, 19 runs: from 4 s (4 atoms, 784 k-points, light settings) to 13 s (16 atoms, 196 k-points, spin-polarised, light settings) on 4 vCPUs (AMD EPYC), summing to 2.5 min.", "r²SCAN single point, 2 runs (spin-polarised): 15 s (16 atoms, 1,440 k-points) and 23 s (8 atoms, 2,880 k-points) on 16 vCPUs (AMD EPYC).", "r²SCAN relaxation, 2 runs (4 atoms, spin-polarised): 11 s (882 k-points, 5 steps) and 15 s (784 k-points, 7 steps) on 4 vCPUs (AMD EPYC).", "r²SCAN relaxation, 5 runs (spin-polarised): from 11 s (16 atoms, 256 k-points, 5 steps) to 21 s (8 atoms, 2,880 k-points, 5 steps) on 16 vCPUs (AMD EPYC), summing to 76 s.", "r²SCAN single point, 2 runs (4 atoms, spin-polarised, light settings): 46 s (648 k-points) and 47 s (720 k-points) on 4 vCPUs (AMD EPYC).", "r²SCAN single point with band energies (4 atoms, 5,760 k-points, bands at 432 k-points, spin-polarised): 16 s on 16 vCPUs (Intel Xeon).", "Together these used 53 vCPU-minutes."]}}